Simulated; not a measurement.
{"formula": "LiAg2AsO4", "space_group": "I-4", "property": "Bader charges", "method": {"name": "r²SCAN, with Bader's analysis of the density", "program": "our DFT code", "known_error": "In our tests on over 100 crystals, our DFT code's and VASP's mean charges of an element differed by 0.01 e in the median, and by about 0.3 e at most, in perchlorates, where our DFT code's match a calculation with all the electrons."}, "notes": ["A Bader charge is not an oxidation state: in a salt it's usually smaller, and in an alloy it also counts how the atoms share the space.", "Our own script averages the atoms' charges, and gives any maximum of the density on a bond between two like atoms of a non-metal or metalloid to those atoms.", "The remaining notes are on the crystal's structure and ground state.", "r²SCAN puts Cu's and Ag's filled d levels too high, so such a compound's gap is typically 0.8 to 1.5 eV too narrow, and can close."], "structure": {"cell": {"a": 5.019, "c": 8.374}, "sites": [["Li", "2a", 0, 0, 0], ["Ag", "2b", 0, 0, 0.5], ["Ag", "2c", 0, 0.5, 0.25], ["As", "2d", 0, 0.5, 0.75], ["O", "8g", 0.1562, 0.2717, 0.8665]], "relaxed_in": "r²SCAN", "starting_structure": "a calculated one from the Alexandria database"}, "values": {"mean_charges_e": {"Li": 0.9, "Ag": 0.64, "As": 2.79, "O": -1.24}, "mean_basin_volumes_Å3": {"Li": 3.0, "Ag": 19.3, "As": 7.5, "O": 14.1}}, "ground_state": {"method": "r²SCAN", "program": "our DFT code", "energy_above_hull_meV_per_atom": 16, "magnetic_order": "none"}, "run_times": {"this_property": ["Our DFT code, r²SCAN single point with Bader charges (8 atoms, 432 k-points): 11 s on 4 vCPUs (Intel Xeon)."]}}